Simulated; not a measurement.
{"title": "Selective deposition: binding and first reactions of RuCp₂ [bis(cyclopentadienyl)ruthenium] on Mo(110), with half a layer of O in threefold hollows (2×1)", "notation": "A star marks what is bound to the surface. Cp is cyclopentadienyl.", "series": [{"series": "Selective deposition: RuCp₂ [bis(cyclopentadienyl)ruthenium] on each surface", "what_changes": "the surface"}, {"series": "Selective deposition: each precursor on Mo(110), with half a layer of O in threefold hollows (2×1)", "what_changes": "the precursor"}], "method": {"slab": "The slab was cut from the bulk crystal, with 4 atomic layers. The lowest 2 are held at the bulk's places. For this record DFT relaxed all but the 32 held atoms of the slab's 72 (Mo₆₄O₈), in a periodic cell of 10.89 by 10.89 Å at 109° (1.12 nm²) that is 27.5 Å high.", "dft": "Plane-wave PAW DFT, with a cutoff of 540 eV (around which the plane waves fade out), a 3×3 mesh of k-points centred on Γ, Gaussian smearing of 0.2 eV and a dipole correction. Each gas is one molecule in a box, at the same cutoff. Structures were converged on r²SCAN+rVV10's own forces, to 0.03 eV/Å unless a doubt says otherwise, by our optimiser, in which a learned potential only chooses the next point. Each energy is then a single point with a search for lower electronic states, magnetic ones included. The values in optB88-vdW, rev-vdW-DF2 and RPBE are such single points on r²SCAN+rVV10's structures, and not those methods' own minima or saddles. RPBE has no dispersion term, so can put a state that dispersion binds, as it does a large adsorbed molecule, far too high.", "search_for_poses": "Poses of the whole molecule were proposed by the learned potential PET-MAD-S 1.6.0 and another learned potential, from 240 starts and by brief heating. DFT relaxed 7 of the lowest. The bound state is the lowest that stayed whole, of those and of the reactions' own starts, and a lower one may exist.", "search_for_reactions": "The sorts of reaction were chosen by rule, from the molecule's groups and the face's sites. Each was searched with the potential PET-MAD (PET-MAD-S 1.6, learned from r²SCAN without spin), with D3(BJ) added, from many docked starts at a few sites of each kind and from the lowest poses, by climbing from half-made bonds and by driving them. DFT followed the likeliest paths of the likeliest sorts, going by their tops and by how firmly their products are held. A product is its own path's, and a lower one may lie at another site. A saddle has a negative curvature in DFT, and was followed down on both sides. No barrier was searched for between the gas, the bound state and a path's own start. A lower path, or another reaction altogether, may exist.", "warnings": "The optimiser's points go through the program's interface for dynamics, which can warn of a trajectory's energy whenever the search jumps to an unrelated structure. A real change of electronic state at a given structure shows against its single point, and is then listed as a doubt.", "states": "All of these are r²SCAN+rVV10's, unless a key names another method. An atom's number is its place in the cell, and a bonded neighbour is any atom within about 1.3 times the sum of the covalent radii, which at a saddle can be a mere contact. Energies count from the surface before the step, with any arriving gas far away. An imaginary wavenumber is from DFT's curvature along a direction that the optimiser's model gave, so its size is a lower limit. Where a molecule has no bound empty level, its LUMO is a state of its box. A d band's centre is taken from 10 eV below the Fermi level to 5 eV above. The dipole is the whole cell's, and is positive where its positive end is on top. Lists of vibrations hold the other atoms still, and so can give a smaller imaginary one. Positions are those of the molecule and the atoms that hold it, with the vacuum along +z."}, "known_errors": ["This method's transition states missed our check against measurements: r²SCAN+rVV10 put 18 of 19, mostly of small molecules on silicon and metals, lower against the gas than experiments do, and was off by 0.38 eV on average (76% of their mean size, or 3.7 decades in a rate at 250 °C), and rev-vdW-DF2 by 0.30 eV (59%). A second check judged r²SCAN+rVV10's mean errors by pass marks that we fixed beforehand. Its measurements are mostly of small molecules, and its desorptions mostly of weakly bound ones, near 200 K. The 55 free-energy barriers to desorption from metals were 22% off, mostly too high, which passes, but is no better than guessing one value for all (rev-vdW-DF2 was 30% off, mostly too low, and misses). Without Au and Ag r²SCAN+rVV10's error is 32%, which would miss. The 31 on bare oxides and graphite were 18% off, which passes (rev-vdW-DF2 was 29% off, and misses). The 20 prefactors of desorption were 1.5 decades off, mostly too high, which only just passes, but is no better than guessing one value for all. The 16 free-energy barriers to a first reaction on metals were 26% off, mostly too low, which misses (rev-vdW-DF2 was 26% off, mostly too low, and misses). The 14 free-energy barriers to a layer's decomposition on metals were 51% off, mostly too high, which misses, and is no better than guessing one value for all (rev-vdW-DF2 was 50% off, and misses). The worst was four times too high, in a perfect layer that left its fragments no free site, and 3 more layers gave no value. The 10 chances that a precursor reacts at a collision were 4.2 decades off, too high in 8, which misses, and is no better than guessing one value for all (rev-vdW-DF2 was 4.0 decades off, too high in 8, and misses). About half of those references are our estimates from the dose that saturates a face, whereas the calculation is for its best site. The 12 chances that H₂ or CH₄ reacts at a collision with a metal were 1.6 decades off, too high in 12, which passes (rev-vdW-DF2 was 1.0 decades off, too high in 10, and passes). The 43 full layers' densities were 27% off, which misses. On metals the outcome was right for 42 of 43 molecules that react on heating, and 18 of 27 that leave whole, which misses. Another 5 of its slowest cases hadn't ended. No rate was checked for a precursor of Mo, Ru or Hf, on a native oxide, or for any precursor on a layer.", "In r²SCAN+rVV10, 39 bound states moved by 0.02 eV on average (1% of the binding), and by 0.2 eV at most. The tops of 34 fastest reactions moved by 0.11 eV (11% of the barrier): four were lower by 0.1 to 0.5 eV, and three were higher, the worst by 0.8 and 1.2 eV. Once a slower reaction's top fell by 0.5 eV, which made it the fastest. Both searches share their potentials and their rules for sites, so they can miss the same path.", "Outside the rates, energies are electronic ones, extrapolated to no smearing, with no zero-point, thermal or entropy terms and no spin–orbit coupling. They hold for this slab and coverage, and the slab's size wasn't varied for this case.", "The face is one ideal slab, without steps, defects or impurities other than any that its description names, and it carries one such molecule in each cell.", "These are calculated steps on ideal slabs, and no forecast of whether or where a film grows, even where the methods agree. A rule that we built on such steps called 22 of 50 published cases of selective deposition rightly (44%), where always saying “no selectivity” gets 25."], "doubts": ["The pattern of O is borrowed from W(110)."], "binding": {"value": {"quantity": "adsorption energy, which is negative where it binds. With its sign turned it's the barrier to desorption, if none lies in the way of adsorption", "eV": {"r²SCAN+rVV10": -0.84, "optB88-vdW": -0.81, "rev-vdW-DF2": -0.67, "RPBE": 0.37}, "agreement": "The slab's 3 methods with dispersion agree on the sign, and span 0.17 eV, or 20% of r²SCAN+rVV10's value. RPBE, without dispersion, has the opposite sign to r²SCAN+rVV10."}, "relaxed_poses_above_the_lowest_in_r²SCAN+rVV10_eV": "0.00, 0.00, 0.06, 0.07, 0.17, 0.60, 0.98. These are the relaxations' own energies, before any search for a lower magnetic state.", "held_by": "no bond or hydrogen bond, going by distances", "shortest_distances_Å": {"its C to the face's Mo": 3.15}, "states": {"the surface alone": {"bonded_neighbours_Å": {"Mo52": "O68 2.02, 10 Mo at 2.60 to 3.18"}, "bader_charges_e": {"Mo52": 0.37}, "work_function_eV": 5.17, "d_band_centres_from_the_fermi_level_eV": {"Mo52": -0.53}, "dipole_e_Å": -0.25}, "the free molecule": {"bonded_neighbours_Å": {"Ru73": "10 C at 2.18 to 2.18", "C77": "H82 1.08, C76 1.43, C78 1.43, Ru73 2.18", "C78": "H83 1.08, C77 1.43, C74 1.43, Ru73 2.18"}, "bader_charges_e": {"Ru73": 0.66, "C77": -0.11, "C78": -0.11}, "homo_lumo_gap_eV": {"r²SCAN+rVV10": 4.29}}, "the bound molecule": {"bonded_neighbours_Å": {"Mo52": "O68 2.06, 10 Mo at 2.59 to 3.21", "Ru73": "10 C at 2.17 to 2.18", "C77": "H82 1.08, C76 1.43, C78 1.44, Ru73 2.18", "C78": "H83 1.08, C74 1.43, C77 1.44, Ru73 2.18"}, "bader_charges_e": {"Mo52": 0.41, "Ru73": 0.68, "C77": -0.18, "C78": -0.18, "sum over the atoms from the gas": 0.09}, "work_function_eV": 4.37, "dipole_e_Å": 0.24}}, "vibrations": {"method": "r²SCAN+rVV10, harmonic, with imaginary wavenumbers written as negative", "moving_atoms": "C10H10Ru", "zero_point_energy_less_the_reactants_eV": 0.02, "wavenumbers_per_cm": [3240, 3238, 3230, 3228, 3227, 3226, 3214, 3213, 3213, 3204, 1435, 1434, 1423, 1423, 1379, 1377, 1356, 1346, 1274, 1269, 1121, 1106, 1071, 1070, 1063, 1061, 1017, 1015, 1006, 1000, 905, 901, 894, 892, 864, 854, 848, 846, 842, 824, 823, 819, 817, 814, 603, 602, 593, 579, 459, 456, 396, 393, 379, 333, 156, 151, 78, 58, 43, 37, 25, 22, 14]}, "positions_Å": "Mo52 4.42 2.63 12.68; Ru73 3.69 2.22 17.74; C74 2.24 2.75 16.21; C75 2.13 1.36 16.49; C76 3.37 0.73 16.18; C77 4.27 1.74 15.69; C78 3.56 2.99 15.70; H79 1.46 3.49 16.32; H80 1.24 0.86 16.85; H81 3.59 -0.32 16.28; H82 5.30 1.59 15.44; H83 3.99 3.96 15.47; C84 3.29 1.95 19.86; C85 3.38 3.35 19.57; C86 4.69 3.61 19.09; C87 5.42 2.38 19.07; C88 4.55 1.35 19.54; H89 2.42 1.43 20.24; H90 2.59 4.07 19.71; H91 5.07 4.58 18.78; H92 6.44 2.25 18.74; H93 4.80 0.31 19.64"}, "reactions": [{"sort": "scission of one of its C–H bonds on the face's metal atoms", "equation": "RuCp₂ → C₁₀H₉Ru* + H*, by C–H scission, on the face's metal atoms", "reacting_bonds": {"where_the_path's_search_began": "at a C bonded to two C, one H and one Ru, over one Mo atom", "bonds_to_break": ["C77–H82"], "pairs_that_the_search_drew_together": ["H82–Mo52", "C77–Mo52"]}, "outcome": "One saddle was found on the path.", "values": [{"quantity": "barrier, from the bound molecule to the highest saddle", "eV": {"r²SCAN+rVV10": 0.78, "optB88-vdW": 0.85, "rev-vdW-DF2": 0.78, "RPBE": 1.28}, "agreement": "The slab's 3 methods with dispersion span 0.07 eV, or 9% of r²SCAN+rVV10's value."}, {"quantity": "energy of the highest saddle, from the reactants apart", "eV": {"r²SCAN+rVV10": -0.06, "optB88-vdW": 0.04, "rev-vdW-DF2": 0.11, "RPBE": 1.65}, "agreement": "The slab's 3 methods with dispersion disagree on the sign, and span 0.17 eV, about a value near zero. RPBE, without dispersion, has the opposite sign to r²SCAN+rVV10."}, {"quantity": "reaction energy with all the products on the surface, from the reactants apart", "eV": {"r²SCAN+rVV10": -0.98, "optB88-vdW": -0.75, "rev-vdW-DF2": -0.72, "RPBE": 1.01}, "agreement": "The slab's 3 methods with dispersion agree on the sign, and span 0.26 eV, or 27% of r²SCAN+rVV10's value. RPBE, without dispersion, has the opposite sign to r²SCAN+rVV10."}], "states": [{"state": "the path's start", "is": "a minimum", "energy_eV": -0.84, "lengths_Å": {"C77–H82": 1.08, "H82–Mo52": 3.04, "C77–Mo52": 3.12}, "bonded_neighbours_Å": {"Mo52": "O68 2.06, 10 Mo at 2.59 to 3.21", "C77": "H82 1.08, C76 1.43, C78 1.44, Ru73 2.17", "H82": "C77 1.08"}, "bader_charges_e": {"Mo52": 0.41, "C77": -0.18, "H82": 0.1, "sum over the atoms from the gas": 0.09}, "work_function_eV": 4.36, "dipole_e_Å": 0.25}, {"state": "the saddle", "is": "a saddle", "energy_eV": -0.06, "lengths_Å": {"C77–H82": 1.52, "H82–Mo52": 1.84, "C77–Mo52": 2.28}, "imaginary_wavenumber_per_cm": 1063, "bonded_neighbours_Å": {"Mo52": "H82 1.84, O68 2.12, C77 2.28, 10 Mo at 2.55 to 3.26", "C77": "C78 1.46, C76 1.46, Ru73 2.25, Mo52 2.28", "H82": "Mo52 1.84"}, "bader_charges_e": {"Mo52": 0.61, "C77": -0.43, "H82": -0.09, "sum over the atoms from the gas": -0.2}, "work_function_eV": 4.15, "dipole_e_Å": 0.38}, {"state": "the path's end", "is": "a minimum", "energy_eV": -0.98, "lengths_Å": {"C77–H82": 2.66, "H82–Mo52": 2.07, "C77–Mo52": 2.23}, "bonded_neighbours_Å": {"Mo52": "H82 2.07, O68 2.09, C77 2.23, 10 Mo at 2.61 to 3.31", "C77": "C76 1.47, C78 1.48, Ru73 2.20, Mo52 2.23, Mo64 2.46", "H82": "Mo51 1.85, Mo63 2.03, Mo52 2.07"}, "bader_charges_e": {"Mo52": 0.75, "C77": -0.53, "H82": -0.43, "sum over the atoms from the gas": -0.69}, "work_function_eV": 4.14, "dipole_e_Å": 0.39, "other_bonds_since_the_reactants": "Mo51–H82, Mo63–H82 and Mo64–C77 formed"}], "vibrations_at_its_top": {"method": "r²SCAN+rVV10, harmonic, with imaginary wavenumbers written as negative", "moving_atoms": "C10H10ORu", "zero_point_energy_less_the_reactants_eV": -0.15, "wavenumbers_per_cm": [3248, 3240, 3238, 3231, 3229, 3225, 3218, 3213, 3211, 1494, 1438, 1432, 1419, 1409, 1377, 1372, 1353, 1294, 1270, 1168, 1124, 1115, 1072, 1068, 1064, 1057, 1018, 1008, 1001, 911, 902, 899, 883, 853, 849, 844, 843, 829, 825, 819, 817, 816, 737, 618, 613, 573, 570, 525, 437, 432, 422, 407, 404, 373, 370, 331, 215, 186, 142, 134, 74, 58, 54, 30, 20, -1062]}, "positions_Å": {"the saddle": "Mo52 4.39 2.55 12.79; Ru73 4.61 2.14 16.81; C74 3.07 3.68 16.90; C75 2.45 2.40 16.99; C76 2.75 1.68 15.81; C77 3.50 2.53 14.89; C78 3.75 3.76 15.65; H79 3.03 4.46 17.64; H80 1.87 2.03 17.82; H81 2.43 0.67 15.60; H82 4.39 1.47 14.27; H83 4.34 4.60 15.32; C84 5.55 1.78 18.73; C85 6.40 2.63 17.96; C86 6.79 1.92 16.79; C87 6.20 0.62 16.85; C88 5.44 0.53 18.04; H89 5.08 2.03 19.67; H90 6.68 3.64 18.22; H91 7.41 2.30 16.00; H92 6.32 -0.15 16.10; H93 4.87 -0.33 18.37", "the path's end": "Mo51 5.35 0.07 12.67; Mo52 4.41 2.65 12.83; Mo63 2.70 -0.03 12.69; Mo64 1.81 2.57 12.75; Ru73 4.14 3.34 16.64; C74 2.26 4.44 16.43; C75 1.97 3.07 16.64; C76 2.57 2.33 15.59; C77 3.24 3.23 14.63; C78 3.04 4.56 15.24; H79 1.97 5.27 17.07; H80 1.40 2.66 17.46; H81 2.52 1.26 15.50; H82 4.13 0.85 13.82; H83 3.54 5.49 14.99; C84 4.94 3.03 18.64; C85 5.46 4.25 18.11; C86 6.22 3.94 16.94; C87 6.18 2.52 16.76; C88 5.39 1.96 17.80; H89 4.31 2.93 19.51; H90 5.31 5.24 18.52; H91 6.73 4.64 16.30; H92 6.62 1.97 15.94; H93 5.16 0.91 17.93"}}, {"sort": "scission of one of its C–H bonds at the face's O", "equation": "RuCp₂ → C₁₀H₉Ru* + H*, by C–H scission, with the H going to the face's O", "reacting_bonds": {"where_the_path's_search_began": "at a C bonded to two C, one H and one Ru, with the molecule's H brought to an O atom bonded to three Mo, and its C to a Mo atom bonded to ten Mo and one O", "bonds_to_form": ["H89–O69"], "bonds_to_break": ["C84–H89"], "pairs_that_the_search_drew_together": ["C84–Mo58"]}, "outcome": "One saddle was found on the path.", "values": [{"quantity": "barrier, from the bound molecule to the highest saddle", "eV": {"r²SCAN+rVV10": 0.7, "optB88-vdW": 0.71, "rev-vdW-DF2": 0.64, "RPBE": 1.12}, "agreement": "The slab's 3 methods with dispersion span 0.07 eV, or 10% of r²SCAN+rVV10's value."}, {"quantity": "energy of the highest saddle, from the reactants apart", "eV": {"r²SCAN+rVV10": -0.14, "optB88-vdW": -0.1, "rev-vdW-DF2": -0.02, "RPBE": 1.49}, "agreement": "The slab's 3 methods with dispersion agree on the sign, and span 0.12 eV, or 86% of r²SCAN+rVV10's value. RPBE, without dispersion, has the opposite sign to r²SCAN+rVV10."}, {"quantity": "reaction energy with all the products on the surface, from the reactants apart", "eV": {"r²SCAN+rVV10": -0.62, "optB88-vdW": -0.48, "rev-vdW-DF2": -0.39, "RPBE": 1.2}, "agreement": "The slab's 3 methods with dispersion agree on the sign, and span 0.23 eV, or 37% of r²SCAN+rVV10's value. RPBE, without dispersion, has the opposite sign to r²SCAN+rVV10."}], "states": [{"state": "the saddle", "is": "a saddle", "energy_eV": -0.14, "lengths_Å": {"H89–O69": 1.64, "C84–H89": 1.66, "C84–Mo58": 3.55}, "angles_deg": {"C84–H89–O69": 114}, "imaginary_wavenumber_per_cm": 458, "bonded_neighbours_Å": {"Mo58": "O70 2.04, 10 Mo at 2.61 to 3.19", "O69": "Mo61 2.03, Mo62 2.03, Mo57 2.13", "C84": "C85 1.46, C88 1.46, Ru73 2.22, Mo57 2.25", "H89": "Ru73 1.67"}, "bader_charges_e": {"Mo58": 0.34, "O69": -1.12, "C84": -0.37, "H89": 0.18, "sum over the atoms from the gas": 0.2}, "work_function_eV": 3.2, "dipole_e_Å": 0.97, "other_bonds_since_the_reactants": "Mo57–C84 and Ru73–H89 formed"}, {"state": "the path's end", "is": "a minimum", "energy_eV": -0.62, "lengths_Å": {"H89–O69": 1.0, "C84–H89": 2.48, "C84–Mo58": 3.27}, "bonded_neighbours_Å": {"Mo58": "O70 2.08, 10 Mo at 2.61 to 3.17", "O69": "H89 1.00, Mo61 2.10, Mo62 2.11, Mo57 2.18", "C84": "C88 1.45, C85 1.46, Mo57 2.23, Mo53 2.54, Ru73 2.26", "H89": "O69 1.00"}, "bader_charges_e": {"Mo58": 0.35, "O69": -1.24, "C84": -0.48, "H89": 0.58, "sum over the atoms from the gas": 0.26}, "work_function_eV": 3.79, "dipole_e_Å": 0.61, "other_bonds_since_the_reactants": "Mo53–C84 and Mo57–C84 formed"}]}, {"sort": "scission of its Ru–C₅H₅ bond", "equation": "RuCp₂ → Ru(C₅H₅)* + C₅H₅*", "outcome": "All the structures that it had calculated, on any proposed path, were then linked to their near neighbours. The top that is given is the highest structure on the lowest such chain from the whole molecule to a product of this sort, perhaps at another site. That product lies at about -1.2 eV in r²SCAN+rVV10, but the products that are given are the first search's. Any doubts or notes on a saddle or a path are the first search's.", "doubts": ["Its top is the highest structure on the lowest way through all that DFT's search calculated, and may be no true saddle.", "Some of these results are doubtful; see the notes after them."], "values": [{"quantity": "barrier, from the bound molecule to the approximate top", "eV": {"r²SCAN+rVV10": 1.36, "optB88-vdW": 1.27, "rev-vdW-DF2": 1.3, "RPBE": 2.34}, "agreement": "The slab's 3 methods with dispersion span 0.09 eV, or 7% of r²SCAN+rVV10's value."}, {"quantity": "energy of the approximate top, from the reactants apart", "eV": {"r²SCAN+rVV10": 0.51, "optB88-vdW": 0.46, "rev-vdW-DF2": 0.63, "RPBE": 2.71}, "agreement": "The slab's 3 methods with dispersion agree on the sign, and span 0.17 eV, or 33% of r²SCAN+rVV10's value. RPBE, without dispersion, has the same sign as r²SCAN+rVV10."}, {"quantity": "reaction energy with all the products on the surface, from the reactants apart", "eV": {"r²SCAN+rVV10": -1.2, "optB88-vdW": -1.08, "rev-vdW-DF2": -0.94, "RPBE": 1.28}, "agreement": "The slab's 3 methods with dispersion agree on the sign, and span 0.26 eV, or 22% of r²SCAN+rVV10's value. RPBE, without dispersion, has the opposite sign to r²SCAN+rVV10."}], "states": [{"state": "the approximate top", "lengths_Å": {"Ru73–C84": 2.28, "Ru73–C85": 2.17, "Ru73–C86": 2.17, "Ru73–C87": 2.28, "Ru73–C88": 2.53, "Ru73–O65": 2.54, "C84–Mo49": 3.39}, "bonded_neighbours_Å": {"Mo49": "O65 2.13, C88 2.32, 10 Mo at 2.63 to 3.32", "O65": "Mo53 2.02, Mo54 2.02, Mo49 2.13", "Ru73": "10 C at 2.12 to 2.53", "C84": "H89 1.08, C85 1.41, C88 1.46, Ru73 2.28", "C85": "H90 1.08, C84 1.41, C86 1.43, Ru73 2.17", "C86": "H91 1.08, C87 1.41, C85 1.43, Ru73 2.17", "C87": "H92 1.08, C86 1.41, C88 1.47, Ru73 2.28", "C88": "H93 1.12, C84 1.46, C87 1.47, Mo49 2.32, Ru73 2.53"}, "bader_charges_e": {"Mo49": 0.55, "O65": -1.12, "Ru73": 0.81, "C84": -0.1, "C85": -0.1, "C86": -0.1, "C87": -0.11, "C88": -0.27}, "work_function_eV": 3.47, "dipole_e_Å": 0.8}, {"state": "the path's end", "is": "a minimum", "energy_eV": -1.2, "lengths_Å": {"Ru73–C84": 4.51, "Ru73–C85": 3.98, "Ru73–C86": 4.13, "Ru73–C87": 4.74, "Ru73–C88": 4.97, "Ru73–O65": 2.1, "C84–Mo49": 3.17}, "bonded_neighbours_Å": {"Mo49": "O65 2.18, C88 2.35, 10 Mo at 2.56 to 3.31", "O65": "Mo53 2.02, Mo54 2.07, Mo49 2.18, Ru73 2.10", "Ru73": "O65 2.10, C76 2.22, C74 2.24, C77 2.24, C78 2.25, C75 2.26, Mo53 2.56, Mo58 2.57, Mo54 2.80, Mo57 2.98", "C84": "H89 1.08, C85 1.37, C88 1.46", "C85": "H90 1.08, C84 1.37, C86 1.43", "C86": "H91 1.08, C87 1.38, C85 1.43", "C87": "H92 1.08, C86 1.38, C88 1.46", "C88": "H93 1.10, C84 1.46, C87 1.46, Mo49 2.35, Mo61 2.47"}, "bader_charges_e": {"Mo49": 0.53, "O65": -1.1, "Ru73": 0.23, "C84": -0.06, "C85": -0.02, "C86": -0.02, "C87": -0.11, "C88": -0.35, "sum over the atoms from the gas": -0.23}, "work_function_eV": 4.2, "dipole_e_Å": 0.35, "other_bonds_since_the_reactants": "Mo49–C88, Mo53–Ru73, Mo54–Ru73, Mo57–Ru73, Mo58–Ru73, Mo61–C88 and Mo61–H93 formed"}], "notes_on_the_results": {"doubts": ["At the path's start Ru73–C88 parted already. No saddle was located for that, and one may lie higher."]}}], "rates": {"about": "Rates are by transition-state theory, from each named method's energies on r²SCAN+rVV10's structures, with a value for each temperature. The spread is the range of the methods' logarithms. rev-vdW-DF2 and optB88-vdW are close kin, so their agreement shows little. Gases are ideal, with their translation, rigid rotation, symmetry number and spin. Calculated vibrations are r²SCAN+rVV10's harmonic ones, of the whole molecule and of the surface's light atoms that it engages. A small imaginary one counts as real, and any under 50 cm⁻¹ is raised to that. Estimated vibrations come from a rule of ours, which turns a gas's rigid motions into soft vibrations and is fitted to calculated ones, so their prefactors are only typical ones. On 919 calculated states, most of them outside that fit, it misses the free energy's thermal part by 12% on average (about 13-fold in a rate at 280 °C), and by far more with bulky ligands, so it's shifted to match a like calculated state where there is one. Every site is taken to cover 0.2 nm², to match the calculated one, to ignore its neighbours and to trap each molecule that strikes it while it's empty. Desorption follows from that by detailed balance. “At once” marks a constant over kT/h, about 10¹³ s⁻¹, where this theory fails and no spread is given. A reaction's rate is how fast an unreacted site is converted for good, if that were its only reaction. A product can fall back until its by-product leaves, or until a further step uses it up, which is assumed to take a second. Only the time that a site spends unreacted is counted, so a rate can exceed that step's. An H atom that splits off an arriving molecule on a metal is assumed not to return. The rate includes the wait for a molecule, so it can't exceed the collisions, and methods that all reach that limit may still differ on the barrier. Tunnelling, other conformers and a weakly bound molecule's free gliding are left out, so the spread isn't the whole error. These are single steps on an ideal face, and not rates of growth.", "celsius": [150, 250, 350, 450], "gas_pressure_Pa": 10, "log10_collisions_with_a_site_per_second": [4.2, 4.2, 4.1, 4.1], "the_whole_molecule": {"vibrations": "calculated", "entropy_of_adsorption_J_per_mol_K_at_250_C_and_1_bar": -157, "desorption": {"log10_prefactor_per_second_at_250_C": 16.2, "arrhenius_activation_energy_eV_at_250_C": {"r²SCAN+rVV10": 0.73, "rev-vdW-DF2": 0.56, "optB88-vdW": 0.7}, "log10_rate_constant_per_second": {"r²SCAN+rVV10": [7.4, 9.1, 10.2, 11.0], "rev-vdW-DF2": [9.5, 10.8, 11.7, 12.3], "optB88-vdW": [7.9, 9.5, 10.5, 11.3], "spread": [2.1, 1.7, 1.5, 1.3]}}, "log10_share_of_sites_taken_if_it_did_not_react": {"r²SCAN+rVV10": [-3.2, -5.0, -6.1, -6.9], "rev-vdW-DF2": [-5.3, -6.6, -7.5, -8.1], "optB88-vdW": [-3.6, -5.3, -6.4, -7.2], "spread": [2.1, 1.6, 1.4, 1.2]}}, "reactions": [{"equation": "RuCp₂ → C₁₀H₉Ru* + H*, by C–H scission, on the face's metal atoms", "note": "By r²SCAN+rVV10 at 150 °C its H could return within a second, so its rate holds only if that H is carried off.", "vibrations": "calculated", "over_its_transition_state_from_the_bound_molecule": {"log10_prefactor_per_second_at_250_C": 12.4, "arrhenius_activation_energy_eV_at_250_C": {"r²SCAN+rVV10": 0.64, "rev-vdW-DF2": 0.64, "optB88-vdW": 0.71}, "log10_rate_constant_per_second": {"r²SCAN+rVV10": [4.7, 6.2, 7.2, 7.9], "rev-vdW-DF2": [4.8, 6.3, 7.2, 8.0], "optB88-vdW": [3.9, 5.5, 6.6, 7.5], "spread": [0.9, 0.8, 0.6, 0.5]}}, "log10_reverse_rate_constant_per_second": {"r²SCAN+rVV10": [2.5, 4.6, 6.0, 7.0], "rev-vdW-DF2": [3.6, 5.5, 6.7, 7.7], "optB88-vdW": [4.0, 5.8, 7.0, 7.9], "spread": [1.5, 1.2, 1.0, 0.9]}, "log10_chance_that_a_colliding_molecule_reacts_before_it_leaves": {"r²SCAN+rVV10": [-2.7, -2.9, -3.1, -3.1], "rev-vdW-DF2": [-4.7, -4.6, -4.4, -4.3], "optB88-vdW": [-3.9, -3.9, -3.9, -3.8], "spread": [2.0, 1.7, 1.3, 1.2]}, "log10_rate_per_site_per_second_if_it_were_the_only_reaction": {"r²SCAN+rVV10": [1.5, 1.2, 1.1, 1.0], "rev-vdW-DF2": [-0.5, -0.4, -0.3, -0.2], "optB88-vdW": [0.3, 0.3, 0.3, 0.3], "spread": [2.0, 1.6, 1.4, 1.2]}}, {"equation": "RuCp₂ → C₁₀H₉Ru* + H*, by C–H scission, with the H going to the face's O", "note": "By r²SCAN+rVV10 at 150 °C its product mostly falls back, so its rate rests on the assumed further step, and would be higher if that is quicker.", "vibrations": "calculated and estimated", "over_its_transition_state_from_the_bound_molecule": {"log10_prefactor_per_second_at_250_C": 12.4, "log10_rate_constant_per_second": {"r²SCAN+rVV10": [5.7, 7.0, 7.8, 8.5], "rev-vdW-DF2": [6.4, 7.5, 8.3, 8.9], "optB88-vdW": [5.6, 6.9, 7.8, 8.4], "spread": [0.8, 0.6, 0.5, 0.5]}}, "log10_rate_per_site_per_second_if_it_were_the_only_reaction": {"r²SCAN+rVV10": [-5.8, -7.3, -8.2, -8.9], "rev-vdW-DF2": [-8.5, -9.4, -10.0, -10.4], "optB88-vdW": [-7.5, -8.6, -9.3, -9.8], "spread": [2.7, 2.1, 1.8, 1.5]}}, {"equation": "RuCp₂ → Ru(C₅H₅)* + C₅H₅*", "note": "An approximate top stands in for its transition state, so its rate is rough. By r²SCAN+rVV10 at 450 °C its product mostly falls back, so its rate rests on the assumed further step, and would be higher if that is quicker.", "vibrations": "calculated and estimated", "over_its_transition_state_from_the_bound_molecule": {"log10_prefactor_per_second_at_250_C": 12.7, "log10_rate_constant_per_second": {"r²SCAN+rVV10": [-2.5, 0.4, 2.4, 3.8], "rev-vdW-DF2": [-1.8, 1.0, 2.9, 4.2], "optB88-vdW": [-1.4, 1.3, 3.1, 4.4], "spread": [1.1, 0.9, 0.7, 0.6]}}, "log10_rate_per_site_per_second_if_it_were_the_only_reaction": {"r²SCAN+rVV10": [-5.7, -4.5, -3.9, -4.8], "rev-vdW-DF2": [-7.1, -5.7, -5.7, -6.6], "optB88-vdW": [-5.1, -4.1, -4.5, -5.6], "spread": [2.0, 1.6, 1.8, 1.8]}}]}, "run_times": ["placing of the adsorbate's starts, by geometry alone: 4 s on 4 vCPUs (AMD EPYC).", "relaxations with a learned potential, and not DFT, 2 runs (93 atoms): 3 to 37 s each on one shared H100.", "anneals by molecular dynamics, and relaxations with a learned potential, and not DFT, 4 runs (93 atoms): 28 to 70 s each on one shared H100.", "search for poses with the learned potential PET-MAD-S 1.6.0 and D3 (93 atoms): 1,398 s on 16 vCPUs (AMD EPYC).", "r²SCAN+rVV10 relaxation, with the learned potential PET-MAD choosing the steps, 15 runs (72 to 93 atoms): 128 to 1,912 s each on 16 vCPUs (AMD EPYC, Intel Xeon).", "r²SCAN+rVV10 single point, with a search for lower electronic states, 21 runs (72 to 93 atoms): 620 to 3,319 s each on 16 vCPUs (AMD EPYC, Intel Xeon).", "r²SCAN+rVV10 relaxation of a molecule in the DFT code, with the learned potential PET-MAD choosing the steps (21 atoms): 28 s on 8 vCPUs (AMD EPYC).", "r²SCAN+rVV10 single point of a molecule in the DFT code, with a search for lower electronic states (21 atoms): 63 s on 8 vCPUs (AMD EPYC).", "search for the step's paths with the learned potential PET-MAD and D3(BJ), 3 runs (93 atoms): 1,976 to 5,871 s each on 16 vCPUs (AMD EPYC).", "r²SCAN+rVV10 search for saddles and their ends in the DFT code, with the learned potential PET-MAD choosing the steps, 3 runs (93 atoms): 5,473 to 11,209 s each on 32 vCPUs (Intel Xeon).", "rev-vdW-DF2 single point of a molecule in the DFT code, with a search for lower electronic states (21 atoms): 24 s on 8 vCPUs (AMD EPYC).", "optB88-vdW single point of a molecule in the DFT code, with a search for lower electronic states (21 atoms): 28 s on 8 vCPUs (AMD EPYC).", "RPBE single point of a molecule in the DFT code, with a search for lower electronic states (21 atoms): 17 s on 8 vCPUs (AMD EPYC).", "rev-vdW-DF2 single point, with a search for lower electronic states, 3 runs (72 to 93 atoms): 318 to 595 s each on 16 vCPUs (AMD EPYC).", "optB88-vdW single point, with a search for lower electronic states, 3 runs (72 to 93 atoms): 450 to 912 s each on 16 vCPUs (AMD EPYC, Intel Xeon).", "RPBE single point, with a search for lower electronic states, 3 runs (72 to 93 atoms): 279 to 2,088 s each on 16 vCPUs (AMD EPYC, Intel Xeon).", "rev-vdW-DF2 single points on 3 structures in the DFT code, with a search for lower electronic states, 2 runs (93 atoms): 3,928 to 4,412 s each on 16 vCPUs (Intel Xeon).", "optB88-vdW single points on 3 structures in the DFT code, with a search for lower electronic states, 2 runs (93 atoms): 3,928 to 4,954 s each on 16 vCPUs (Intel Xeon).", "RPBE single points on 3 structures in the DFT code, with a search for lower electronic states, 2 runs (93 atoms): 956 to 3,040 s each on 16 vCPUs (AMD EPYC, Intel Xeon).", "r²SCAN+rVV10 search for saddles and their ends in the DFT code, with the learned potential PET-MAD choosing the steps, 2 runs (93 atoms): 10,587 to 10,632 s each on 16 vCPUs (AMD EPYC).", "rev-vdW-DF2 single points on 4 structures in the DFT code, with a search for lower electronic states (93 atoms): 5,343 s on 16 vCPUs (Intel Xeon).", "optB88-vdW single points on 4 structures in the DFT code, with a search for lower electronic states (93 atoms): 1,441 s on 16 vCPUs (AMD EPYC).", "RPBE single points on 4 structures in the DFT code, with a search for lower electronic states (93 atoms): 3,096 s on 16 vCPUs (Intel Xeon).", "r²SCAN+rVV10 force constants by finite differences in the DFT code, 10 runs (72 to 93 atoms): 318 to 12,727 s each on 16 vCPUs (AMD EPYC, Intel Xeon).", "r²SCAN+rVV10 force constants by finite differences in the DFT code (21 atoms): 819 s on 8 vCPUs (AMD EPYC)."]}